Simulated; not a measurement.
{"formula": "Ti3GaC", "space_group": "P4/mbm", "property": "orbital make-up of the electronic states", "method": {"name": "r²SCAN, with Löwdin's projections of the states", "program": "our DFT code", "known_error": "In our tests on 61 crystals, our DFT code and VASP agreed within 0.05 eV on a centre and 1 point on a share nine times in ten, but another choice of orbitals often changes a share by 10 to 60% of itself, and typically moves a centre by 0.1 eV, or by 0.3 for an early metal's d and 0.7 for a metal's p."}, "notes": ["Our DFT code projects the states on free atoms' orbitals, made orthogonal by Löwdin's method, and our own script averages over energy, so counts and shares are approximate.", "A shell's centre is the mean energy of the middle 80% of its filled states, over all its element's atoms, and its marks are the means around their 10% and 90% points. Its count includes its share of the bonds, so a formally empty shell has one too.", "Energies are from the Fermi level, and states are counted down to −17 eV. A shell may have gaps between its marks, so its centre is a mean and needn't be a level. Weight in a distant band can pull a mark far out, and the centre too.", "Densities of states are of both spins, and are converged to about 5%, except beside narrow peaks and in dips. Those at the Fermi level are averaged over about 0.1 eV, so beside a steep edge they take in its tail.", "The rest of the states lies in shells that aren't named, such as most elements' outer s, or in no orbital, as between the atoms. Most metals' empty p shells aren't projected on, so their neighbours' counts and shares take in part of that weight."], "caution": "The crystal's structure or ground state is in some doubt; see the notes after the results.", "structure": {"cell": {"a": 5.828, "c": 4.189}, "sites": [["Ti", "2a", 0, 0, 0], ["Ti", "4h", 0.219, 0.719, 0.5], ["Ga", "2d", 0, 0.5, 0], ["C", "2b", 0, 0, 0.5]], "relaxed_in": "r²SCAN", "starting_structure": "a calculated one from the Alexandria database"}, "values": {"filled_shells": {"Ti 3d": {"electrons_per_atom": 2.8, "centre_eV": -2.14, "lower_mark_eV": -6.0, "upper_mark_eV": -0.3}, "Ga 4s": {"electrons_per_atom": 1.2, "centre_eV": -7.01, "lower_mark_eV": -7.7, "upper_mark_eV": -4.9}, "Ga 4p": {"electrons_per_atom": 2.7, "centre_eV": -2.44, "lower_mark_eV": -4.8, "upper_mark_eV": -1.7}, "C 2p": {"electrons_per_atom": 3.4, "centre_eV": -3.8, "lower_mark_eV": -5.2, "upper_mark_eV": -2.5}}, "states_at_the_fermi_level_per_eV_per_atom": 0.54, "mean_states_per_eV_per_atom_in_ranges_from_the_fermi_level": {"−1.5 to 0 eV": 0.42, "−0.3 to 0 eV": 0.66, "0 to 0.3 eV": 0.51, "0 to 1.5 eV": 0.91}, "shares_at_the_fermi_level_percent": {"Ti 3d": 93, "Ga 4p": 2, "C 2p": 1, "the rest": 4}, "states_at_the_fermi_level_per_eV_per_atom_of_its_element": {"Ti 3d": 0.83, "Ga 4s": 0.004, "Ga 4p": 0.041, "C 2p": 0.038}}, "ground_state": {"method": "r²SCAN", "program": "our DFT code", "energy_above_hull_meV_per_atom": 47, "magnetic_order": "none"}, "notes_on_the_results": {"notes": ["Within 1.5 eV of the Fermi level the density of states, per eV and atom and averaged over about 0.1 eV, is highest (1.56) at +0.70 eV. Within 1.5 eV of the Fermi level it is lowest (0.091) at −1.30 eV.", "The remaining notes are on the crystal's structure and ground state.", "The crystal lies 47 meV per atom above another structure of this formula, one from OQMD in space group Cmcm."]}, "run_times": {"this_property": ["Our DFT code, r²SCAN single point with density of states (10 atoms, 324 k-points, 1,936-point k-mesh for the density of states): 14 s on 16 vCPUs (AMD EPYC)."]}}